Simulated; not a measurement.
{"formula": "NiCr2V3(PO4)6", "space_group": "P1", "property": "orbital make-up of the electronic states", "method": {"name": "r²SCAN+U (U = 2.4 eV on Ni, 1 eV on Cr and 1 eV on V), with Löwdin's projections of the states", "program": "our DFT code", "known_error": "In our tests on eleven compounds of Cr to Ni, VASP's U, which acts on other orbitals than our DFT code's, gave the d states 1 to 9 points more of the valence edge, in one made the lowest empty state another band's, and moved the d states' centre up by up to 0.4 eV and the anion's p down by up to 0.6 in the five where those were compared, while another choice of orbitals often changes a share by 10 to 60% of itself."}, "notes": ["Our DFT code projects the states on free atoms' orbitals, made orthogonal by Löwdin's method, and our own script averages over energy, so counts and shares are approximate.", "A shell's centre is the mean energy of the middle 80% of its filled states, over all its element's atoms, and its marks are the means around their 10% and 90% points. Its count includes its share of the bonds, so a formally empty shell has one too.", "What a shell has below the lowest energy that is counted, as in the 2s bands of N, O and F, is left out, so its count can be short.", "Energies are from the valence-band top, and states are counted down to −12 eV. A shell may have gaps between its marks, so its centre is a mean and needn't be a level. Weight in a distant band can pull a mark far out, and the centre too.", "The U lowers the filled states of the shell that it acts on and raises the empty ones, so these figures depend on its size.", "The shares of the highest filled and the lowest empty state are means over any states that are degenerate with them. Those within 0.3 eV can differ, since a flatter band nearby can outweigh that state.", "The rest of the states lies in shells that aren't named, such as most elements' outer s, or in no orbital, as between the atoms. Most metals' empty p shells aren't projected on, so their neighbours' counts and shares take in part of that weight.", "The remaining notes are on the crystal's structure and ground state.", "In our tests on oxides, the gap in r²SCAN with a U missed measured ones by 0.5 eV on average, and was about as often too wide as too narrow.", "r²SCAN+U can choose the wrong magnetic order, or give one to a crystal that really has none.", "With a U, an order of the d orbitals can distort a crystal far more than it really does."], "caution": "The crystal's structure or ground state is in some doubt; see the notes after the results.", "structure": {"cell": {"a": 8.264, "b": 8.266, "c": 8.273, "alpha": 62.32, "beta": 62.14, "gamma": 62.16}, "sites": [["Ni", "1a", 0, 0, 0], ["Cr", "1a", 0.1427, 0.1428, 0.1423], ["Cr", "1a", 0.6409, 0.6389, 0.6417], ["V", "1a", 0.2819, 0.2854, 0.2822], ["V", "1a", 0.4968, 0.4951, 0.4983], ["V", "1a", 0.7828, 0.7819, 0.7875], ["P", "1a", 0.0957, 0.6899, 0.3907], ["P", "1a", 0.1887, 0.5972, 0.8915], ["P", "1a", 0.391, 0.0951, 0.6904], ["P", "1a", 0.598, 0.8913, 0.1914], ["P", "1a", 0.6887, 0.3885, 0.096], ["P", "1a", 0.893, 0.189, 0.5987], ["O", "1a", 0.0336, 0.6378, 0.8169], ["O", "1a", 0.0468, 0.2056, 0.3908], ["O", "1a", 0.089, 0.8921, 0.2443], ["O", "1a", 0.1406, 0.5363, 0.3129], ["O", "1a", 0.1624, 0.7491, 0.9578], ["O", "1a", 0.2031, 0.3906, 0.0432], ["O", "1a", 0.2441, 0.088, 0.8934], ["O", "1a", 0.2542, 0.6345, 0.4734], ["O", "1a", 0.3185, 0.138, 0.5356], ["O", "1a", 0.3917, 0.045, 0.2036], ["O", "1a", 0.3967, 0.5709, 0.7332], ["O", "1a", 0.4736, 0.2537, 0.6371], ["O", "1a", 0.5344, 0.3133, 0.1383], ["O", "1a", 0.5481, 0.891, 0.7043], ["O", "1a", 0.5708, 0.7325, 0.398], ["O", "1a", 0.633, 0.4717, 0.2544], ["O", "1a", 0.6417, 0.8145, 0.0364], ["O", "1a", 0.7001, 0.5438, 0.893], ["O", "1a", 0.734, 0.3971, 0.5708], ["O", "1a", 0.75, 0.9565, 0.1666], ["O", "1a", 0.8198, 0.0342, 0.6393], ["O", "1a", 0.8918, 0.2421, 0.0898], ["O", "1a", 0.8927, 0.6994, 0.5476], ["O", "1a", 0.9588, 0.1659, 0.7494]], "relaxed_in": "r²SCAN+U (U = 2.4 eV on Ni, 1 eV on Cr and 1 eV on V)", "starting_structure": "a calculated one from the Materials Project"}, "values": {"filled_shells": {"Ni 3d": {"electrons_per_atom": 8.2, "centre_eV": -3.19, "lower_mark_eV": -6.2, "upper_mark_eV": -1.5}, "Cr 3d": {"electrons_per_atom": 4.0, "centre_eV": -4.08, "lower_mark_eV": -7.4, "upper_mark_eV": -2.2}, "V 3d": {"electrons_per_atom": 3.0, "centre_eV": -3.12, "lower_mark_eV": -8.0, "upper_mark_eV": -0.1}, "P 3p": {"electrons_per_atom": 1.0, "centre_eV": -6.9, "lower_mark_eV": -8.4, "upper_mark_eV": -3.7}, "O 2p": {"electrons_per_atom": 5.0, "centre_eV": -4.74, "lower_mark_eV": -8.4, "upper_mark_eV": -2.1}}, "shares_within_0.3_eV_of_the_valence_band_top_percent": {"V 3d": 73, "O 2p": 22, "Cr 3d": 1, "P 3p": 1, "the rest": 3}, "shares_within_0.3_eV_of_the_conduction_band_bottom_percent": {"V 3d": 73, "O 2p": 20, "Cr 3d": 2, "P 3p": 1, "the rest": 3}, "shares_of_the_highest_filled_state_percent": {"V 3d": 71, "O 2p": 24, "P 3p": 1, "Cr 3d": 1, "the rest": 2}, "shares_of_the_lowest_empty_state_percent": {"V 3d": 73, "O 2p": 19, "Cr 3d": 3, "P 3p": 1, "the rest": 3}, "other_spins_edge_below_the_valence_band_top_eV": 0.02, "other_spins_edge_above_the_conduction_band_bottom_eV": 0.3, "top_and_bottom_have_opposite_spins": false}, "ground_state": {"method": "r²SCAN+U", "program": "our DFT code", "energy_above_hull_meV_per_atom": 69, "magnetic_order": "ferrimagnetic", "kind_of_order_is_decided_in_this_method": false}, "notes_on_the_results": {"notes": ["The remaining notes are on the crystal's structure and ground state.", "The crystal's structure is within 0.1 Å of space group R3.", "The crystal's relaxation began in space group R3 with 36 atoms in the primitive cell, and didn't keep that symmetry.", "The magnetic order is undecided, since the lowest states are too close to rank with confidence.", "The electrons with a U may settle in several states, and this is the lowest that a search found in this cell."]}, "run_times": {"this_property": ["Our DFT code, r²SCAN+U single point with density of states (36 atoms, 5×5×5 k-mesh, 8×8×8 k-mesh for the density of states, spin-polarised): 14 min on 16 vCPUs (AMD EPYC)."]}}